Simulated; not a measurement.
{"formula": "LaSi2P6", "space_group": "Cmc2_1", "property": "elastic stiffness", "method": {"name": "r²SCAN, from the stresses under strains of about 1% with the atoms relaxed, at 0 K", "program": "dft", "known_error": "In our tests of r²SCAN on semiconductors and insulators without moments, the bulk modulus was typically 6% from the measured one (167 crystals), and the shear modulus 4%, mostly too high (57)."}, "notes": ["The constants are the independent ones, in Voigt's notation, with x along a and y in the plane of a and b.", "The first three moduli are a polycrystal's, as Hill's means of Reuss's and Voigt's bounds, and they give the sound speeds and the Debye temperature. The hydrostatic bulk modulus is a single crystal's, in the limit of zero pressure. The minimum conductivity is Cahill's estimate of what vibrations alone would carry in the same solid fully disordered, at high temperature, and isn't the crystal's.", "An elastically stable crystal can still have unstable vibrations."], "values": {"bulk_modulus_GPa": 65.5, "shear_modulus_GPa": 40.8, "young_modulus_GPa": 101, "poisson_ratio": 0.24, "elastically_stable": true, "elastic_constants_GPa": {"C11": 166, "C12": 30.9, "C13": 32.9, "C22": 125, "C23": 35.2, "C33": 107, "C44": 31.3, "C55": 38.1, "C66": 39.8}, "density_g_per_cm3": 3.34, "hydrostatic_bulk_modulus_GPa": 64.7, "bulk_modulus_bounds_GPa": [64.7, 66.3], "shear_modulus_bounds_GPa": [39.8, 41.8], "universal_anisotropy_index": 0.27, "bulk_over_shear_modulus": 1.6, "young_moduli_along_x_y_z_GPa": [153, 111, 93.7], "linear_compressibilities_along_x_y_z_per_TPa": [3.76, 5.26, 6.44], "longitudinal_sound_speed_km_per_s": 5.99, "transverse_sound_speed_km_per_s": 3.49, "mean_sound_speed_km_per_s": 3.88, "debye_temperature_K": 418, "minimum_lattice_thermal_conductivity_W_per_m_K": 0.95}, "structure": {"cell": {"a": 10.183, "b": 28.373, "c": 10.474}, "sites": [["La", "4a", 0, 0.0413, 0], ["La", "4a", 0, 0.234, 0.4611], ["La", "4a", 0, 0.31, 0.9804], ["La", "4a", 0, 0.4187, 0.575], ["Si", "8b", 0.1608, 0.0807, 0.3981], ["Si", "8b", 0.1707, 0.4336, 0.2164], ["Si", "8b", 0.1712, 0.1785, 0.1899], ["Si", "8b", 0.1772, 0.1649, 0.8569], ["P", "4a", 0, 0.0429, 0.2981], ["P", "4a", 0, 0.0774, 0.7182], ["P", "4a", 0, 0.1554, 0.7239], ["P", "4a", 0, 0.2267, 0.1732], ["P", "4a", 0, 0.3173, 0.6979], ["P", "4a", 0, 0.3455, 0.3666], ["P", "4a", 0, 0.4257, 0.9362], ["P", "4a", 0, 0.4683, 0.113], ["P", "8b", 0.1537, 0.0478, 0.5964], ["P", "8b", 0.1553, 0.3547, 0.223], ["P", "8b", 0.1604, 0.458, 0.8238], ["P", "8b", 0.1653, 0.2669, 0.6898], ["P", "8b", 0.1995, 0.4707, 0.4014], ["P", "8b", 0.2035, 0.156, 0.3953], ["P", "8b", 0.2053, 0.1233, 0.0386], ["P", "8b", 0.2063, 0.2415, 0.8851]], "relaxed_in": "r²SCAN", "starting_structure": "a calculated one from the Materials Project"}, "ground_state": {"method": "r²SCAN", "program": "dft", "energy_above_hull_meV_per_atom": 0, "magnetic_order": "none"}, "notes_on_the_results": {"notes": ["The remaining notes are on the crystal's structure and ground state.", "At its size, the gap in r²SCAN is typically 20 to 40% too narrow, by our tests, and can be under half the real one."]}, "run_times": {"this_property": ["r²SCAN relaxation in a fixed cell for the elastic constants, 4 runs (72 atoms, 15 k-points): from 80 s (6 steps) to 3.2 min (7 steps) on 16 vCPUs (AMD EPYC), summing to 8.2 min.", "r²SCAN relaxation in a fixed cell for the elastic constants, 2 runs (72 atoms, 15 k-points, 6 steps): 6 to 7 s each on one H100 GPU.", "r²SCAN relaxation in a fixed cell for the elastic constants (72 atoms, 15 k-points, 3 steps): 2.8 min on 4 vCPUs (Intel Xeon 6975P-C).", "Together these used 2.4 vCPU-hours and 13 s of an H100."]}}